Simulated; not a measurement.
{"formula": "YNiSb", "space_group": "F-43m", "property": "relaxed structure and ground state", "method": {"name": "vdW-DF-cx", "program": "VASP 6.6.1", "in_general": "The crystal is relaxed with density functional theory in VASP, a plane-wave PAW code, using vdW-DF-cx, a nonlocal van der Waals functional, with spin. DFT starts from a learned potential's guess (PET-MAD or PET-OMat) where that lies near the starting structure, and from the starting structure too where the guess goes far. A few collinear magnetic orders are tried wherever a moment survives, and the relaxation keeps the starting symmetry unless such an order lowers it. All this is at 0 K, for perfectly ordered crystals, without zero-point energy, spin–orbit coupling or a Hubbard U. VASP gives the energies, forces and stresses, and our own optimiser moves the atoms and the cell, with the stress corrected for the finite cutoff."}, "structure": {"cell": {"a": 6.283}, "sites": [["Y", "4a", 0, 0, 0], ["Ni", "4c", 0.25, 0.25, 0.25], ["Sb", "4b", 0.5, 0.5, 0.5]], "relaxed_in": "vdW-DF-cx", "starting_structure": "a measured one from the Crystallography Open Database", "before_relaxation": {"space_group": "F-43m", "cell": {"a": 6.312}, "sites": [["Y", "4a", 0, 0, 0], ["Ni", "4c", 0.25, 0.25, 0.25], ["Sb", "4b", 0.5, 0.5, 0.5]]}}, "values": {"volume_Å3_per_atom": 20.67, "density_g_per_cm3": 7.21, "formation_energy_eV_per_atom": -0.943, "band_gap_eV": 0.29, "least_direct_gap_eV": 1.21, "magnetic_order": "none"}, "measured": ["Measured at an unlisted temperature: a = 6.312 Å (Proc. Rare Earth Res. Conf., 11th 2, 642, 1974; COD 1523479). The relaxed volume is 1.4% smaller."], "notes_on_the_results": {"notes": ["Relaxed YNiSb: space group F-43m, 3 atoms in the primitive cell, 20.67 Å³ per atom, 7.21 g/cm³", "Neighbours: Y has 4 Ni at 2.72 Å and 6 Sb at 3.14 Å. Ni has 4 Y at 2.72 Å and 4 Sb at 2.72 Å. Sb has 4 Ni at 2.72 Å and 6 Y at 3.14 Å.", "Formation energy: −0.943 eV per atom, from hcp Y (space group P6_3/mmc), ferromagnetic fcc Ni (space group Fm-3m) and rhombohedral Sb (space group R-3m).", "Magnetism: no moments survive from a start with parallel spins.", "Band gap (vdW-DF-cx): 0.29 eV, indirect, from Γ to X. The least direct gap is 1.21 eV, at a point near k = (0.17, 0.06, 0). Here k is in the reciprocal axes of the conventional cell."]}, "run_times": {"this_calculation": ["VASP, vdW-DF-cx single point, 5 runs (3 atoms): from 17 s (5×5×5 k-mesh, light settings) to 59 s (5×5×5 k-mesh, spin-polarised, light settings) on 16 vCPUs, summing to 2.8 min.", "The learned potential PET-OMat, finite-difference Hessian to precondition DFT's relaxation (3 atoms): 4 s on 4 vCPUs (AMD EPYC).", "VASP, vdW-DF-cx relaxation (3 atoms, 5×5×5 k-mesh, 3 steps): 41 s on 16 vCPUs (AMD EPYC).", "VASP, vdW-DF-cx single point with band energies (3 atoms, 7×7×7 k-mesh, bands at 99 k-points): 44 s on 16 vCPUs (AMD EPYC).", "Together these used 67 vCPU-minutes."]}}